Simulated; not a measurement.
{"formula": "TmTe", "space_group": "Fm-3m", "property": "the optical frequencies, with the atoms that move in each", "method": {"name": "lattice dynamics at Γ, starting from the crystal as relaxed in BLYP", "program": "our DFT code", "run_in": "BLYP", "as_run": ["Our DFT code calculated the vibrations at Γ by perturbation theory in BLYP, for the relaxed crystal, in its magnetic order."], "in_general": "The harmonic frequencies at the zone centre of the primitive cell are calculated in the ground state's own method and magnetic order, for a metal or an insulator. They leave out the longitudinal shift, anharmonicity and the rest of the zone, so they can't show that a crystal is stable. Against 15 or more crystals' measurements, r²SCAN's and HSE06's highest frequency was typically 2 or 3% off, more if soft. Our DFT code gives the force constants, or VASP the forces on displaced atoms, from which our own scripts take them. The scripts impose the crystal's symmetry and the acoustic sum rule, and find the modes.", "caveats": ["The ground state's runs didn't search the filling of the open d or f shell, so a state of lower energy, perhaps with a gap, may have been missed.", "Its ground states have the 4f electrons of Tm in the valence, without multiplets, so a moment is a spin moment alone. The real Tm²⁺ ion also has a larger orbital moment."]}, "notes": ["Our DFT code calculated the vibrations at Γ by perturbation theory in BLYP, for the relaxed crystal, in its magnetic order."], "structure": {"cell": {"a": 6.456}, "sites": [["Tm", "4a", 0, 0, 0], ["Te", "4b", 0.5, 0.5, 0.5]], "relaxed_in": "BLYP", "starting_structure": "a measured one from the Crystallography Open Database"}, "values": {"lowest_optical_vibration_at_Γ_in_cm⁻¹": 99, "highest_vibration_at_Γ_without_the_longitudinal_shift_in_cm⁻¹": 99}, "notes_on_the_results": {"notes": ["Optical vibrations at Γ in cm⁻¹: 99 (×3). Its kinetic energy is 57% Te and 43% Tm.", "Each element's frequency in cm⁻¹, if one of its atoms moved in every primitive cell, all in step, with the other atoms held, as a root mean square over sites and directions: Tm 65 and Te 75. The root mean square of all the frequencies at Γ, with the three acoustic ones as zero, is 70 cm⁻¹."]}, "run_times": {"this_calculation": ["Our DFT code, BLYP DFPT Γ-point phonons with their ground state (2 atoms, 15×15×15 k-mesh, spin-polarised): 2.3 min on 16 vCPUs (Intel Xeon)."]}}